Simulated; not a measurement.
{"formula": "ZnP2S6", "space_group": "C2/c", "property": "refractive index and optical absorption", "method": {"name": "r²SCAN by independent particles, moved to HSE06's gap, without excitons, local fields, phonons or spin–orbit coupling", "program": "dft", "known_error": "In our tests on 54 crystals with direct gaps over 1.2 eV, it missed the refractive index measured below the gap by 3% on average, while Abbe numbers were about a quarter too high, and absorption near the edge was often only half the measured."}, "notes": ["The onsets share the error of HSE06's gap. In our tests on 150 semiconductors to which it gave 1 to 4 eV, HSE06 missed the measured gap by 0.3 eV on average, and was up to about 1 eV too narrow in ionic ones.", "Coordinates of k are in the reciprocal axes of the conventional cell.", "The remaining notes are on the crystal's structure and ground state.", "The gap in r²SCAN is typically 20 to 30% too narrow, by our tests."], "structure": {"cell": {"a": 12.508, "b": 12.54, "c": 5.671, "beta": 116.63}, "sites": [["Zn", "4e", 0, 0.2132, 0.25], ["P", "8f", 0.219, 0.4152, 0.3005], ["S", "8f", 0.1067, 0.0864, 0.5923], ["S", "8f", 0.1299, 0.2854, 0.1034], ["S", "8f", 0.1515, 0.44, 0.5793]], "relaxed_in": "r²SCAN", "starting_structure": "a calculated one from the Alexandria database"}, "values": {"refractive_index_at_long_wavelengths": 2.41, "electronic_permittivity": 5.81, "refractive_index_at_589_nm": 2.55, "refractive_index_at_589_nm_by_polarisation": {"perpendicular to the ab plane": 2.47, "along b": 2.55, "along a": 2.61}, "birefringence_at_long_wavelengths": 0.127, "birefringence_at_589_nm": 0.139, "abbe_number": 14, "onset_of_direct_absorption_at_1_per_μm_eV": 3.32, "onset_above_band_gap_eV": 0.27, "onset_of_direct_absorption_at_10_per_μm_eV": 3.68, "direct_absorption_at_589_nm_per_μm": 0, "efficiency_of_an_ideal_solar_cell_0.5_μm_thick_by_direct_absorption_percent": 2.2}, "ground_state": {"method": "r²SCAN", "program": "dft", "energy_above_hull_meV_per_atom": 45, "magnetic_order": "none"}, "notes_on_the_results": {"notes": ["Every transition is moved up by 0.72 eV, which makes the least direct gap 3.05 eV, as in HSE06. That is also its band gap.", "The transition across r²SCAN's least direct gap, at the zone-boundary point k = (0, 1, 0), is forbidden or nearly so: its Kane energy 2|p|²/m is under 0.01 eV. The first transition at that point whose mean Kane energy is 1 eV or more lies 0.90 eV higher.", "Some polarisation reaches 1 per μm at 3.20 eV, and at 3.37 eV all of them do, a spread of 0.17 eV. The first polarisation lies along b and the last at 18° from a, 90° apart.", "Up to 10 eV, the mean ε₂, smoothed by 0.1 eV, has peaks of 8.7 at 4.9 eV, 6.2 at 7.5 eV and 6.8 at 9.1 eV.", "Sunlight (AM1.5G) offers 1.6 mA/cm² above the band gap of 3.05 eV, of which a film 500 nm thick on a mirror, with no reflection at its front, absorbs 0.9. With only the radiative loss of a perfect absorber with that gap, a film's efficiency would be 2.2%."]}, "run_times": {"this_property": ["HSE06 single point with band energies (18 atoms, 24 k-points, bands at 3 k-points): 20 s on 16 vCPUs (AMD EPYC).", "r²SCAN single point with independent-particle optics (18 atoms, 45 k-points, 133 bands, k·p interpolation between the k-points): 66 s on 4 vCPUs (AMD EPYC).", "r²SCAN single point with independent-particle optics (18 atoms, 45 k-points, 1 k-point for the optics, 30 empty bands): 26 s on 4 vCPUs (AMD EPYC).", "Together these used 11 vCPU-minutes."]}}